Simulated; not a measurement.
{"title": "InCH₃(g) → InCH₃*, on AlAs(001)-c(4×4)β", "sort": "adsorption of a growth species", "process": "epitaxy on AlAs from the vapour, or its doping, pretreatment or contamination", "equation": "InCH₃(g) → InCH₃*", "surface": "AlAs(001)-c(4×4)β: blocks of three As dimers on a whole layer of As. It is clean. In the equation, * marks a group on the surface.", "molecules": ["monomethylindium"], "series": [{"series": "adsorption of a growth species, as the crystal changes (reaction: InCH₃(g) → InCH₃*; face: (001)-c(4×4)β; cover: none)", "what_changes": "the crystal", "here": "AlAs"}, {"series": "adsorption of a growth species, as the reaction changes (crystal: AlAs; face: (001)-c(4×4)β; cover: none)", "what_changes": "the reaction", "here": "InCH₃(g) → InCH₃*"}, {"series": "adsorption of a growth species, as the face changes (reaction: InCH₃(g) → InCH₃*; crystal: AlAs; cover: none)", "what_changes": "the face", "here": "(001)-c(4×4)β"}], "method": {"slab": "The slab has 8 atomic layers, and was built at the bulk's r²SCAN+rVV10 lattice constants. Its lowest two layers are held, as is the underside's ending of H on three dangling bonds in four. The top's reconstruction and cover were chosen, and weren't tested against others. For this record DFT relaxed all but the 28 held atoms of the slab's 74 (Al₂₄As₃₈H₁₂), in a periodic cell of 11.33 by 11.33 Å at 90° (1.28 nm²) that is 27.5 Å high. Any DFT that went into making the slab beforehand, as for its lattice constants, was done in our DFT code, another plane-wave PAW code.", "dft": "Plane-wave PAW DFT in VASP 6.6.1, with a cutoff of 500 eV, a 2×2 mesh of k-points shifted from Γ by 0.5 and 0.5 of a step, Gaussian smearing of 0.02 eV and a dipole correction. Each gas is one molecule in a box, at the same cutoff. The PAW datasets are VASP's Al, As_d, C_GW_new, H_GW and In_d, whose projectors are applied in real space on slabs. Structures were converged on r²SCAN+rVV10's own forces, to 0.03 eV/Å unless a doubt says otherwise, by our optimiser, in which a learned potential only chooses the next point. Each energy is then a single point from a fresh start, with its total moment held at a whole number. Where a closed shell on a slab had orbitals that polarise easily, or a narrow gap, a start with opposed moments was tried too, and a triplet if that won, if the gap was narrow or, in r²SCAN+rVV10, if one atom had filled and empty levels close together. A molecule with a small gap was tried at other total moments. Other methods began from r²SCAN+rVV10's moments, and on a slab kept an open shell's total. The lowest state is given, and that search can miss a lower one. The values in HSE06-D3(BJ), rev-vdW-DF2 and RPBE are such single points on r²SCAN+rVV10's structures, and not those methods' own minima or saddles. RPBE has no dispersion term, so can put a state that dispersion binds, as it does a large adsorbed molecule, far too high. Short launches in RPBE start each run, seed its spins, and print the charges of r²SCAN+rVV10's orbitals, which they then hold still. Their energies and forces, of which VASP can warn, aren't used.", "search": "Where a state's sites or forms were searched, that was done with the potential PET-MAD (PET-MAD-S 1.6, learned from r²SCAN without spin), with D3(BJ) added. DFT relaxed the lowest few, and its lowest is given, passing over any that were seen to have split or swapped atoms. A lower form may exist."}, "known_errors": ["This sort of step hasn't been checked against measurements. Where 17 of our saddles' energies from the gas were set against experiments, mostly for small molecules on silicon and metals, r²SCAN+rVV10 was off by 0.38 eV on average (70% of their mean size), and too low in 16. On the same structures the error was 0.30 eV (55%) in rev-vdW-DF2, 0.28 eV (51%) in RPBE. These checks, and any counts of repeated searches, are from calculations in our DFT code, another code. On our DFT code's structures for 81 cases, VASP's barriers and energies differed from that code's by a mean 0.016 eV in r²SCAN+rVV10 (1.4% of their mean size), by 0.009 eV or less in HSE06-D3(BJ) and RPBE (under 1%), and by 0.031 eV in rev-vdW-DF2 (3%). In the 38 quickest of 64 cases that were repeated whole, r²SCAN+rVV10's values differed by a median 0.013 eV (1%). But three of those searches ended with another path or site, and had values up to fourfold, or 1.5 eV, apart.", "In our DFT code, a finer k-mesh moved barriers and reaction energies by under 0.01 eV on average (under 1%), and by 0.17 eV at most.", "Energies are electronic ones, extrapolated to no smearing, with no zero-point, thermal or entropy terms and no spin–orbit coupling. They hold for this slab and coverage, and the slab's size wasn't varied for this case."], "doubts": ["Some of these results are doubtful; see the notes after them."], "values": [{"quantity": "adsorption energy", "definition": "The energy with the molecule in the lowest place that was found, less that of the surface and the molecule apart, so it's negative where it binds. No path from the gas was calculated.", "eV": {"r²SCAN+rVV10": -1.99, "HSE06-D3(BJ)": -2.16, "rev-vdW-DF2": -1.58, "RPBE": -0.96}, "agreement": "The slab's 3 methods with dispersion agree on the sign, and span 0.58 eV, or 29% of r²SCAN+rVV10's value. RPBE, without dispersion, has the same sign as r²SCAN+rVV10."}], "notes": ["HSE06-D3(BJ)'s exact exchange is on VASP's coarser grid (PRECFOCK = Fast). "], "states": {"about": "All of these are r²SCAN+rVV10's, unless a key names another method. An atom's number is its place in the cell, and a bonded neighbour is any atom within about 1.3 times the sum of the covalent radii, which at a saddle can be a mere contact. A slab's gap and edges are those of the whole thin slab at its k-points, surface states and underside included, so they aren't the material's own. Those points omit Γ, so they can overstate even the slab's gap, and serve only to compare states. Where a molecule has no bound empty level, its LUMO is a state of its box. The dipole is the whole cell's, and is positive where its positive end is on top. Bader's charges are left out where their basins were doubtful, and on a slab with covalent bonds between like atoms, where their signs can mislead. Hirshfeld's are on another scale, and are usually several times smaller. ", "each": [{"state": "the surface", "formula": "Al₂₄As₃₈H₁₂", "forms_relaxed_by_dft": 1, "gap_eV": {"r²SCAN+rVV10": 1.17, "HSE06-D3(BJ)": 1.63}, "band_edges_from_the_vacuum_eV": {"r²SCAN+rVV10": {"highest_filled": -5.33, "lowest_empty": -4.16}, "HSE06-D3(BJ)": {"highest_filled": -5.55, "lowest_empty": -3.92}}, "dipole_e_Å": -0.37}, {"state": "InCH₃ in the gas", "formula": "InCH₃", "bonded_neighbours_Å": {"In1": "C2 2.24", "C2": "H4 1.10, H5 1.10, H3 1.10, In1 2.24"}, "hirshfeld_charges_e": {"In1": 0.27, "C2": -0.3}, "homo_lumo_gap_eV": {"r²SCAN+rVV10": 2.74, "HSE06-D3(BJ)": 3.21}}, {"state": "InCH₃ on the surface", "formula": "Al₂₄InAs₃₈CH₁₅", "forms_relaxed_by_dft": 3, "bonded_neighbours_Å": {"In75": "C76 2.16, As13 2.74, As8 2.75, As6 2.79", "C76": "H77 1.09, H79 1.09, H78 1.09, In75 2.16"}, "hirshfeld_charges_e": {"In75": 0.3, "C76": -0.23}, "gap_eV": {"r²SCAN+rVV10": 0.87, "HSE06-D3(BJ)": 1.25}, "band_edges_from_the_vacuum_eV": {"r²SCAN+rVV10": {"highest_filled": -4.87, "lowest_empty": -4.0}, "HSE06-D3(BJ)": {"highest_filled": -5.03, "lowest_empty": -3.78}}, "dipole_e_Å": -0.32, "positions_Å": "As6 8.81 8.81 16.83; As8 9.92 12.93 15.48; As13 12.93 9.92 15.48; In75 10.78 10.78 16.96; C76 11.30 11.31 18.99; H77 11.69 10.44 19.52; H78 12.07 12.09 18.95; H79 10.42 11.69 19.51"}]}, "notes_on_the_results": {"doubts": ["With the molecule on it, the slab's own As4–As6 parted, so the adsorption energy includes that opening."]}, "run_times": ["relaxations with the learned potential PET-MAD and D3(BJ) (79 atoms): 163 s on 8 vCPUs (Intel Xeon).", "r²SCAN+rVV10 relaxation in VASP, with the learned potential PET-MAD choosing the steps, 4 runs (74 to 79 atoms): 1,470 to 5,364 s each on 32 vCPUs (AMD EPYC, Intel Xeon).", "r²SCAN+rVV10 single point in VASP, after a rough start in RPBE, 4 runs (74 to 79 atoms): 1,286 to 3,259 s each on 32 vCPUs (AMD EPYC, Intel Xeon).", "rev-vdW-DF2 single point in VASP, after a rough start in RPBE, 2 runs (74 to 79 atoms): 794 to 1,021 s each on 32 vCPUs (AMD EPYC).", "RPBE single point in VASP, after a rough start in RPBE, 2 runs (74 to 79 atoms): 687 to 743 s each on 32 vCPUs (AMD EPYC).", "HSE06-D3(BJ) single point in VASP, after a rough start in RPBE, 2 runs (74 to 79 atoms): 9,418 to 13,400 s each on 32 vCPUs (AMD EPYC, Intel Xeon).", "r²SCAN+rVV10 relaxation of a molecule in VASP, with the learned potential PET-MAD choosing the steps (5 atoms): 297 s on 8 vCPUs (Intel Xeon).", "r²SCAN+rVV10 single point of a molecule in VASP, after a rough start in RPBE (5 atoms): 162 s on 8 vCPUs (AMD EPYC).", "rev-vdW-DF2 single point of a molecule in VASP, after a rough start in RPBE (5 atoms): 130 s on 8 vCPUs (AMD EPYC).", "RPBE single point of a molecule in VASP, after a rough start in RPBE (5 atoms): 64 s on 8 vCPUs (AMD EPYC).", "HSE06-D3(BJ) single point of a molecule in VASP, after a rough start in RPBE (5 atoms): 86 s on 8 vCPUs (AMD EPYC)."]}